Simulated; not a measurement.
{"formula": "Mg2RuIn", "space_group": "Imm2", "property": "plasma frequency and Fermi velocity", "method": {"name": "r²SCAN", "program": "The DFT code and BoltzTraP2 26.3.1", "known_error": "In our tests on 28 metals, its plasma frequencies missed the measured ones by 13% in the median and were mostly too high, most of all in the magnets Fe and FeSn, at 1.7 and 2.6 times the measured."}, "notes": ["BoltzTraP2 interpolated the bands from 485 irreducible k-points. The sums over the Fermi surface are at 300 K, without spin–orbit coupling. The plasma frequency is Drude's, unscreened. All electrons are taken to have one mean free path λ, which isn't calculated. Correlations that make electrons heavier are left out."], "values": {"plasma_frequency_eV": 3.42, "rms_fermi_velocity_1e5_m_per_s": 5.96, "resistivity_times_mean_free_path_1e-16_ohm_m2": 25.4, "lowest_plasma_frequency_eV": 2.17, "highest_plasma_frequency_eV": 4.63, "resistivity_times_mean_free_path_along_best_axis_1e-16_ohm_m2": 14.4, "resistivity_times_mean_free_path_along_worst_axis_1e-16_ohm_m2": 61.8}, "structure": {"cell": {"a": 3.535, "b": 4.422, "c": 8.966}, "sites": [["Mg", "2a", 0, 0, 0], ["Mg", "2b", 0, 0.5, 0.2343], ["Ru", "2a", 0, 0, 0.5009], ["In", "2b", 0, 0.5, 0.7616]], "relaxed_in": "r²SCAN", "starting_structure": "a calculated one from the Alexandria database"}, "ground_state": {"method": "r²SCAN", "program": "dft", "energy_above_hull_meV_per_atom": 37, "magnetic_order": "none"}, "notes_on_the_results": {"notes": ["The plasma frequency is 4.63 eV along b, 2.99 along c and 2.17 along a, with a root mean square of 3.42. On their own k-mesh, these sums have 0.22 states per eV and atom at the Fermi level.", "The resistivity times λ is 14.4 × 10⁻¹⁶ Ω m² along b, 31.0 along c and 61.8 along a, with a harmonic mean of 25.4."]}, "run_times": {"this_property": ["r²SCAN single point with band energies, 3 runs (4 atoms, 768 k-points): from 14 s (bands at 171 k-points) to 21 s (bands at 320 k-points) on 4 vCPUs (AMD EPYC), summing to 55 s.", "BoltzTraP2, band interpolation and Boltzmann transport, 2 runs (4 atoms, 3 bands): 4 s (171 irreducible k-points) and 5 s (485 irreducible k-points) on 4 vCPUs (Intel Xeon).", "Together these used 4.3 vCPU-minutes."]}}